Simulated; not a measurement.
{"formula": "Ca3GaSn12", "space_group": "P4/mmm", "property": "electric field gradients and quadrupole couplings", "method": {"name": "r²SCAN", "program": "dft", "known_error": "In our tests on 74 crystals, 83 quadrupole couplings of various elements lay typically 10% from the measured ones, and within 25% four times in five, though small ones can be far off."}, "notes": ["The gradients are for atoms at rest. Vzz is the tensor's principal value of largest size. A coupling is the size of eQVzz/h, for the isotope's tabulated quadrupole moment Q (Stone, IAEA, INDC(NDS)-0833, 2021). A site's number counts its element's sites in the structure's order.", "Spin–orbit coupling is left out, which can move the gradients at and beside Sn. In our tests it moved some heavy elements' by next to nothing, and Bi's in Bi₂Se₃ by over half.", "The remaining notes are on the crystal's structure and ground state.", "r²SCAN puts grey tin, the reference for Sn, about 0.1 eV per atom too far below white tin, the metal (against the real difference in Mehl et al., arXiv:2010.07168). So a metal's formation energy can be about 0.1 eV too high for each Sn atom, as our fit to measured intermetallics also finds, with a wide scatter. That changes its energy above the hull only where elemental Sn is a competing phase."], "caution": "Some of these results are doubtful; see the notes after them.", "values": {"sites": {"Ca1": {"Vzz_1e21_V_per_m2": 0.02}, "Ca2": {"Vzz_1e21_V_per_m2": 0.05, "asymmetry": 0.0, "isotope": "43Ca", "quadrupole_coupling_size_MHz": 0.048, "highest_NQR_line_MHz": 0.01}, "Ga": {"Vzz_1e21_V_per_m2": 0.84, "asymmetry": 0.0, "Vzz_axis": "along c", "isotope": "69Ga", "quadrupole_coupling_size_MHz": 3.46, "highest_NQR_line_MHz": 1.73}, "Sn1": {"Vzz_1e21_V_per_m2": 12.6, "asymmetry": 0.0}, "Sn2": {"Vzz_1e21_V_per_m2": -0.67, "asymmetry": 0.0}, "Sn3": {"Vzz_1e21_V_per_m2": 15.2, "asymmetry": 0.0}, "Sn4": {"Vzz_1e21_V_per_m2": 13.0, "asymmetry": 0.06}, "Sn5": {"Vzz_1e21_V_per_m2": 6.69, "asymmetry": 0.05}}}, "structure": {"cell": {"a": 4.711, "c": 18.992}, "sites": [["Ca", "1a", 0, 0, 0], ["Ca", "2g", 0, 0, 0.2493], ["Ga", "1b", 0, 0, 0.5], ["Sn", "1c", 0.5, 0.5, 0], ["Sn", "1d", 0.5, 0.5, 0.5], ["Sn", "2h", 0.5, 0.5, 0.2534], ["Sn", "4i", 0, 0.5, 0.1253], ["Sn", "4i", 0, 0.5, 0.3794]], "relaxed_in": "r²SCAN", "starting_structure": "a calculated one from the Alexandria database"}, "ground_state": {"method": "r²SCAN", "program": "dft", "energy_above_hull_meV_per_atom": 120, "magnetic_order": "none"}, "notes_on_the_results": {"notes": ["At Ga, a coarser mesh of k-points changes the gradient by 9%.", "By Löwdin's projections, Ga's p orbital along the axis of Vzz holds 0.50 electrons, and the two across it 0.53 each on average. These counts move charge from anions to cations, so they compare only between sites with like neighbours, and to about 0.03 electron. In our tests an imbalance of under 0.2 electron followed the gradient poorly.", "At Ca1, Ca2, Sn1, Sn2, Sn3, Sn4 and Sn5, a coarser mesh of k-points may change the gradient by up to a quarter, or by 0.04 × 10²¹ V/m² where it is small.", "At Ca1 the asymmetry comes out as 0.00, and 43Ca's coupling and highest NQR line as 0.023 and 0.005 MHz. Only Vzz is given as a value, and it shows only that the gradient is near zero, since in a metal so small a one may be mostly the k-mesh's noise."]}, "run_times": {"this_property": ["r²SCAN single point with electric field gradients, 2 runs (16 atoms): 6 s (256 k-points) and 22 s (484 k-points) on 16 vCPUs.", "r²SCAN single point (16 atoms, 512 k-points): 19 s on 16 vCPUs (AMD EPYC).", "Together these used 13 vCPU-minutes."]}}